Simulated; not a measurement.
{"formula": "KIn3Cr2O8(OH)6", "space_group": "R-3m", "property": "surface energy and band edges", "of": {"face": "(1 0 -1 4)", "terminations": ["O (out of O4H2), with O (out of O4H2) at 1.00 Å, Cr (out of CrO) at 1.36 Å and 2 O at 2.26 Å beneath it as cut", "H, with O (out of CrO) at 0.77 Å, O3H2 (out of O4H2) at 1.03 Å, 2 In at 1.59 Å, O3H2 (out of O4H2) at 2.16 Å and CrO at 2.44 Å beneath it as cut"]}, "method": {"name": "r²SCAN on a slab", "program": "dft"}, "notes": ["The cut isn't flat, but goes round some atoms.", "The cut breaks 5.9 K–O (2.91 to 3.10 Å) and 4.7 In–O (2.13 to 2.20 Å) bonds per nm², besides 5.9 H···O (2.00 Å) hydrogen bonds, for the two new faces together.", "The slab's two sides differ, so its energy and stress are their means, and any pair of numbers is in the order of the terminations.", "The slab is bare and stoichiometric. A learned potential (PET-OMat) chose its cut and starting positions, from which r²SCAN relaxed it, with its middle held.", "The remaining notes are on the crystal's structure and ground state.", "In a chromate or an alkali metal's vanadate, the gap in r²SCAN can be too wide, as four were by 15 to 23% in our tests."], "caution": "Some of these results are doubtful; see the notes after them.", "values": {"mean_surface_energy_J_per_m2": null, "ionisation_energy_eV": null, "electron_affinity_eV": null}, "structure": {"cell": {"a": 7.824, "c": 17.673}, "sites": [["K", "3a", 0, 0, 0], ["In", "9d", 0.5, 0, 0.5], ["Cr", "6c", 0, 0, 0.3169], ["O", "6c", 0, 0, 0.4087], ["O", "18h", 0.1139, 0.8861, 0.7157], ["O", "18h", 0.127, 0.873, 0.1327], ["H", "18h", 0.1385, 0.8615, 0.5519]], "relaxed_in": "r²SCAN", "starting_structure": "a calculated one from the Materials Cloud three-dimensional crystals database, as copied in the data set Massive Atomic Diversity", "slab": {"atoms": 78, "thickness_A": 11.1, "surface_cell": {"a": 7.82, "b": 10.79, "gamma": 90.0}}}, "ground_state": {"method": "r²SCAN", "program": "dft", "energy_above_hull_meV_per_atom": 0, "magnetic_order": "none"}, "notes_on_the_results": {"notes": ["More than 3.5 Å below the face, neighbouring atoms move 0.5 Å against each other as the slab relaxes, so it may no longer be a piece of this crystal. So its figures are unreliable, and none is given as a value."], "on_the_method": {"known_error": "None applies, since it gives no value."}}, "run_times": {"this_property": ["The learned potential PET-OMat, first guess at the structure, which DFT may not use (26 atoms): 20 s on 4 vCPUs (AMD EPYC).", "The learned potential PET-OMat, screening and relaxations of candidate slabs, 7 runs: from 8 s (at most 128 atoms) to 11 min (at most 128 atoms, 8 faces) on 16 vCPUs, summing to 32 min.", "r²SCAN single point, 17 runs: from 13 s (26 atoms, 42 k-points) to 24 min (208 atoms, 28 k-points, cell with vacuum) on 16 vCPUs (Intel Xeon), summing to 58 min.", "r²SCAN single point, 3 runs: from 19 s (26 atoms, 45 k-points) to 64 s (52 atoms, 4 k-points, cell with vacuum) on 4 vCPUs (Intel Xeon), summing to 1.8 min.", "r²SCAN relaxation in a fixed cell, 3 runs (cell with vacuum): from 44 s (52 atoms, 9 k-points, 6 steps) to 2.2 min (78 atoms, 6 k-points, 10 steps) on 16 vCPUs (Intel Xeon), summing to 4.7 min.", "r²SCAN single point with band energies (78 atoms, 9 k-points, bands at 16 k-points, cell with vacuum): 90 s on 16 vCPUs (Intel Xeon).", "r²SCAN single point with band energies (26 atoms, 3×3×3 k-mesh, bands at 1 k-point): 12 s on 4 vCPUs (Intel Xeon).", "HSE06 single point with band energies (26 atoms, 3×3×3 k-mesh, bands at 2 k-points): 32 s on 16 vCPUs (Intel Xeon).", "HSE06 single point (52 atoms, 4 k-points, cell with vacuum): 96 s on 16 vCPUs (Intel Xeon).", "Together these used 26 vCPU-hours.", "These runs were for 5 cuts of its faces together."]}}